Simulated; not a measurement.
{"material": "amorphous Ge₄₃Si₂₇Te₃₀", "family": "selector and phase-change alloys", "design": {"base": "Ge", "second": "Te", "second_percent": 30, "third": "Si", "third_percent": 27, "fourth": null, "fourth_percent": 0}, "nominal_atomic_percent": {"Ge": 43.0, "Si": 27.0, "Te": 30.0}, "method": "One cell of this glass, which learned potentials quenched from the melt and DFT then relaxed. One cell's values scatter about the glass's. The melts were cooled under a load, which was chosen to bring six trial glasses near their measured densities. So fast a quench leaves more disorder than a real glass has, and the composition may really crystallise or unmix. VASP then calculated the cells in r²SCAN+rVV10 at one k-point, without spin. A cell counts as relaxed if no force is over 0.15 eV/Å. A learned potential proposes how the ions follow a strain or a field, and directions in which it slides are pinned. That can leave one cell's modulus a fifth too high. The moduli are Voigt's averages, an upper bound. Neighbours are counted within 0.4 Å of the sum of their covalent radii but not across four-membered rings, and their means are over the atoms. The mean bond length averages each kind of bond's median. The formation energy is from the elements' crystals and molecules, whose runs had their own cutoff and k-meshes, with no correction. The electrons' responses are plain r²SCAN's. The spectrum is of independent electrons on a finer mesh, with the empty bands raised by HSE06's shift. Tauc's line is fitted where α is 100,000 to 400,000 per cm. The index is at 1550 nm, from that spectrum alone. The index leaves out the defects' absorption, below the Tauc gap or under 0.25 eV in r²SCAN. A nearly gapless cell's index can be a fifth from the others'.", "check_against_measurements": {"summary": "Against measurements on chalcogenide films and glasses, this method's mean error, and its root-mean-square error in a change, were: density 3% low and 4% (32 cases, and 1 with no value); Young's modulus 14% low and 20% (32 cases); index 7% high and 11% (18 cases); dielectric constant κ 4% high and 24% (8 cases, and 2 with no value); Tauc gap 22% low and 29% (27 cases). Over amorphous materials of all sorts, they were 1% high and 2% for 50 bond lengths, and 1% high and 13% for 53 coordination numbers. Between like materials the Tauc gap did no better than predicting no change. There were too few cases to judge dielectric constant κ. No formation energy or thermal conductivity was compared.", "properties": {"density": {"bar": "met", "least_change_taken_as_resolved": "10%"}, "Young's modulus": {"bar": "missed, with an error in a change of 20%, against a bar of 13% and 44% for predicting no change", "least_change_taken_as_resolved": "22%"}, "refractive index": {"bar": "missed, with an error in a change of 11%, against a bar of 3.5% and 22% for predicting no change", "least_change_taken_as_resolved": "13%"}, "mean bond length": {"bar": "missed, with an error in a change of 2.7% among films, against a bar of 2% and 22% for predicting no change", "least_change_taken_as_resolved": "4%"}, "mean coordination number": {"bar": "missed, with an error in a change of 13% (15% among films), against a bar of 10% and 69% for predicting no change", "least_change_taken_as_resolved": "17%"}}, "failed": {"Tauc gap, between like materials": "an error in a change of 29%, against a bar of 9% and 24% for predicting no change"}}, "atoms_in_the_cell": {"Ge": 43, "Si": 27, "Te": 30}, "density_g_per_cm3": 4.758, "youngs_modulus_gpa": 53.668, "mean_coordination": 3.4, "mean_bond_length_angstrom": 2.514, "formation_energy_ev_per_atom": 0.11, "bulk_modulus_gpa": 35.706, "shear_modulus_gpa": 21.476, "failures": [], "structure_from_the_learned_potential": {"cubic_cell_side_angstrom": 13.956, "positions_angstrom": {"Ge": [[7.484, 11.939, 13.443], [1.842, 8.523, 10.358], [6.601, 10.445, 7.735], [11.619, 10.863, 4.355], [9.236, 6.902, 10.883], [6.378, 12.348, 9.34], [11.79, 13.17, 5.314], [9.062, 2.923, 7.133], [12.176, 9.493, 11.793], [3.543, 9.227, 4.559], [5.619, 7.814, 9.938], [12.235, 12.634, 9.582], [11.201, 7.285, 12.194], [6.237, 8.008, 7.564], [6.759, 4.237, 9.841], [10.741, 9.342, 7.988], [12.425, 3.264, 5.589], [0.823, 13.223, 12.207], [13.674, 0.084, 2.062], [4.286, 7.443, 6.133], [10.724, 3.543, 8.794], [4.143, 11.545, 10.158], [0.002, 13.938, 4.497], [4.652, 10.223, 2.498], [9.406, 10.84, 0.667], [2.877, 5.372, 13.895], [8.64, 4.562, 11.368], [6.565, 8.068, 13.504], [5.789, 1.92, 13.139], [5.483, 5.843, 13.36], [7.231, 4.47, 7.416], [8.713, 0.57, 10.896], [11.42, 0.009, 7.644], [13.07, 7.513, 2.577], [1.274, 10.201, 4.758], [5.064, 11.687, 0.129], [13.025, 5.624, 12.067], [9.899, 7.151, 8.567], [0.227, 6.138, 0.355], [10.103, 2.761, 4.893], [10.201, 2.702, 11.076], [0.697, 9.849, 8.638], [12.159, 3.378, 12.592]], "Si": [[12.366, 2.246, 7.755], [0.708, 6.648, 6.046], [2.282, 11.71, 8.617], [11.536, 11.15, 13.433], [12.408, 10.248, 9.509], [13.478, 9.955, 3.076], [2.588, 6.138, 7.311], [4.644, 9.464, 13.221], [12.571, 5.597, 6.112], [5.233, 5.687, 10.944], [4.024, 9.294, 10.938], [11.92, 9.068, 5.936], [7.474, 8.41, 11.335], [10.191, 0.48, 4.008], [5.403, 3.966, 5.963], [13.567, 5.459, 9.728], [9.516, 11.012, 3.1], [9.24, 6.709, 4.742], [0.239, 8.927, 6.47], [11.562, 7.133, 4.646], [1.764, 6.337, 9.523], [1.869, 12.499, 4.771], [3.243, 12.6, 6.642], [8.49, 8.606, 0.873], [0.663, 2.2, 1.128], [8.182, 6.646, 6.941], [11.721, 5.663, 8.299]], "Te": [[3.731, 13.198, 12.164], [11.118, 0.517, 1.64], [10.323, 6.901, 0.689], [13.781, 11.482, 0.957], [3.294, 3.733, 7.293], [8.093, 12.998, 3.842], [8.069, 0.529, 13.689], [3.227, 12.626, 2.652], [3.025, 3.09, 1.38], [9.008, 10.877, 6.803], [1.417, 6.522, 3.635], [8.047, 8.79, 3.46], [0.659, 9.078, 12.59], [0.655, 2.503, 4.406], [11.504, 13.329, 12.081], [12.706, 3.939, 1.308], [5.139, 11.209, 5.643], [5.219, 5.823, 4.294], [2.928, 4.614, 11.068], [6.187, 1.768, 10.415], [8.815, 0.405, 7.775], [0.585, 2.013, 12.515], [0.372, 3.054, 9.113], [8.197, 10.89, 10.988], [0.793, 13.624, 9.444], [3.1, 8.589, 1.052], [5.618, 1.694, 4.872], [7.471, 4.107, 13.711], [8.833, 4.537, 3.439], [4.758, 0.557, 7.341]]}}, "structure_relaxed_by_dft": {"cubic_cell_side_angstrom": 13.909, "positions_angstrom": {"Ge": [[7.538, 11.841, 13.273], [1.866, 8.354, 10.39], [6.516, 10.642, 7.739], [11.53, 10.872, 4.402], [9.281, 6.806, 10.912], [6.025, 12.573, 9.292], [11.722, 13.179, 5.363], [9.057, 3.015, 6.952], [12.106, 9.418, 11.835], [3.168, 8.859, 4.385], [5.663, 7.837, 9.913], [12.186, 12.603, 9.605], [11.244, 7.15, 12.255], [6.246, 8.188, 7.562], [6.807, 4.271, 9.666], [10.631, 9.372, 8.029], [12.415, 3.248, 5.489], [0.812, 13.218, 12.18], [13.663, 0.158, 2.152], [4.255, 7.541, 6.21], [10.649, 3.601, 8.674], [3.99, 11.456, 10.144], [0.033, 13.859, 4.584], [4.54, 10.106, 2.627], [9.382, 10.788, 0.717], [2.965, 5.176, 13.761], [8.644, 4.467, 11.255], [6.566, 8.047, 13.481], [5.775, 1.843, 13.033], [5.502, 5.807, 13.213], [7.199, 4.529, 7.2], [8.667, 0.6, 10.568], [11.264, 0.045, 7.693], [12.982, 7.468, 2.539], [1.13, 10.156, 4.724], [5.144, 11.687, 0.194], [12.881, 5.284, 12.132], [9.888, 7.13, 8.572], [0.407, 6.154, 0.19], [10.07, 2.858, 4.718], [10.233, 2.644, 10.881], [0.614, 9.667, 8.7], [11.74, 3.113, 12.892]], "Si": [[12.274, 2.253, 7.681], [0.75, 6.627, 6.052], [2.149, 11.511, 8.594], [11.513, 11.124, 13.447], [12.307, 10.202, 9.561], [13.318, 9.953, 3.037], [2.637, 6.047, 7.318], [4.662, 9.478, 13.212], [12.563, 5.582, 6.039], [5.258, 5.665, 10.798], [4.023, 9.236, 10.946], [11.813, 9.06, 5.99], [7.548, 8.354, 11.323], [10.153, 0.535, 3.978], [5.505, 3.934, 5.598], [13.492, 5.311, 9.779], [9.445, 11.036, 3.136], [9.193, 6.807, 4.733], [0.17, 8.876, 6.491], [11.509, 7.18, 4.642], [1.767, 6.158, 9.536], [1.872, 12.399, 4.803], [3.244, 12.4, 6.683], [8.507, 8.527, 0.916], [0.745, 2.29, 1.222], [8.142, 6.743, 6.92], [11.751, 5.671, 8.24]], "Te": [[3.679, 13.128, 12.192], [11.102, 0.449, 1.638], [10.311, 6.764, 0.8], [13.788, 11.488, 0.992], [3.419, 3.672, 7.028], [8.009, 13.101, 3.798], [8.121, 0.485, 13.435], [3.132, 12.545, 2.625], [3.192, 2.956, 1.38], [8.95, 10.932, 6.799], [1.588, 6.627, 3.657], [7.952, 8.838, 3.483], [0.689, 9.121, 12.564], [0.852, 2.4, 4.667], [11.447, 13.309, 12.101], [13.11, 4.222, 1.777], [5.168, 11.213, 5.55], [5.292, 6.078, 4.26], [3.048, 4.411, 10.952], [6.18, 1.837, 10.286], [8.632, 0.514, 7.579], [0.437, 2.059, 12.564], [0.387, 2.967, 8.999], [8.437, 10.739, 10.918], [0.8, 13.546, 9.333], [3.069, 8.503, 0.98], [5.895, 1.944, 4.257], [7.444, 4.042, 13.635], [8.572, 4.669, 3.453], [4.314, 0.379, 7.867]]}}, "run_times": ["melt and quench on a learned NEP in LAMMPS, and an anneal on PET-MAD-S 1.6, 6 runs (100 atoms): 1,235 to 1,450 s each on 4 vCPUs (AMD EPYC).", "r²SCAN+rVV10 relaxation in VASP, 6 runs (100 atoms): 459 to 1,495 s each on 16 vCPUs (AMD EPYC).", "r²SCAN response to a field in VASP, with no result: 116 s on 16 vCPUs (AMD EPYC).", "r²SCAN+rVV10 elastic constants in VASP, 6 runs (100 atoms): 616 to 2,011 s each on 16 vCPUs (AMD EPYC, Intel Xeon).", "HSE06 levels in VASP, 4 runs (100 atoms): 132 to 181 s each on 16 vCPUs (AMD EPYC, Intel Xeon).", "r²SCAN optical spectrum in VASP, 4 runs (100 atoms): 396 to 774 s each on 16 vCPUs (AMD EPYC, Intel Xeon).", "r²SCAN response to a field in VASP, 3 runs (100 atoms): 967 to 3,186 s each on 16 vCPUs (AMD EPYC, Intel Xeon).", "r²SCAN+rVV10 force constants in VASP, 3 runs (100 atoms): 424 to 649 s each on 16 vCPUs (AMD EPYC, Intel Xeon)."]}